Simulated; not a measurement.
{"formula": "Ba6YCu3O11", "space_group": "Cm", "property": "relaxed structure and formation energy", "method": {"name": "r²SCAN", "program": "dft", "known_error": "On oxides and halides in our tests, it missed measured formation enthalpies by 0.07 eV per atom and volumes by 1% on average. Its competing phases and elements may have used one too. Put on one zero, their energies agreed within 0.13 meV per atom in nine of ten, but about one magnetic run in fifty ended in another state."}, "notes": ["DFT took every step of the relaxation. No distortion of lower symmetry was looked for, except any that an order of spins or orbitals brings, so the crystal may be unstable against one.", "The hull is built from a list of measured and predicted phases of these elements, in the same method. Most of those were relaxed by a learned potential and then loosely by DFT, which in a few left the potential's cell as it was.", "In our tests the cohesive energies of 22 transition metals missed by 0.4 eV per atom on average, and a compound carries its elements' errors in proportion.", "A label such as Ba1 counts that element's sites, in the structure's order.", "The formation energy is relative to bcc Ba, hcp Y (ferromagnetic in r²SCAN, unlike the real metal; the moments lower that metal by about 40 meV per Y atom), fcc Cu and O₂ molecules.", "Our list of phases has no other structure of this formula, so none was compared.", "r²SCAN can choose the wrong magnetic order, or give one to a crystal that really has none."], "caution": "Some of these results are doubtful; see the notes after them.", "structure": {"cell": {"a": 22.136, "b": 4.038, "c": 8.074, "beta": 100.5}, "sites": [["Ba", "2a", 0, 0, 0], ["Ba", "2a", 0.0003, 0, 0.4938], ["Ba", "2a", 0.1802, 0, 0.087], ["Ba", "2a", 0.1797, 0, 0.5863], ["Ba", "2a", 0.8083, 0, 0.4003], ["Ba", "2a", 0.8084, 0, 0.9014], ["Y", "2a", 0.401, 0, 0.697], ["Cu", "2a", 0.3906, 0, 0.192], ["Cu", "2a", 0.5971, 0, 0.295], ["Cu", "2a", 0.5974, 0, 0.7957], ["O", "2a", 0.3002, 0, 0.1468], ["O", "2a", 0.2976, 0, 0.6456], ["O", "2a", 0.3989, 0, 0.4187], ["O", "2a", 0.3989, 0, 0.9736], ["O", "2a", 0.5132, 0, 0.2531], ["O", "2a", 0.5141, 0, 0.754], ["O", "2a", 0.5966, 0, 0.0457], ["O", "2a", 0.5962, 0, 0.5441], ["O", "2a", 0.684, 0, 0.8402], ["O", "2a", 0.6842, 0, 0.3372], ["O", "2a", 0.92, 0, 0.7071]], "relaxed_in": "r²SCAN", "before_relaxation": {"source": "a calculated one from the Alexandria database", "space_group": "Cm", "cell": {"a": 22.562, "b": 4.065, "c": 8.171, "beta": 100.42}, "sites": [["Ba", "2a", 0, 0, 0], ["Ba", "2a", 0.0004, 0, 0.494], ["Ba", "2a", 0.1792, 0, 0.0864], ["Ba", "2a", 0.1795, 0, 0.5864], ["Ba", "2a", 0.8072, 0, 0.3995], ["Ba", "2a", 0.8073, 0, 0.9009], ["Y", "2a", 0.3996, 0, 0.6963], ["Cu", "2a", 0.3877, 0, 0.1905], ["Cu", "2a", 0.598, 0, 0.2958], ["Cu", "2a", 0.5978, 0, 0.7958], ["O", "2a", 0.2982, 0, 0.1456], ["O", "2a", 0.2977, 0, 0.6458], ["O", "2a", 0.3974, 0, 0.4176], ["O", "2a", 0.3975, 0, 0.9732], ["O", "2a", 0.5149, 0, 0.2542], ["O", "2a", 0.5148, 0, 0.7542], ["O", "2a", 0.596, 0, 0.0455], ["O", "2a", 0.5959, 0, 0.544], ["O", "2a", 0.6842, 0, 0.8401], ["O", "2a", 0.6847, 0, 0.3378], ["O", "2a", 0.9209, 0, 0.7076]]}}, "values": {"formation_energy_eV_per_atom": -2.323, "energy_above_hull_meV_per_atom": 47, "cohesive_energy_eV_per_atom": 5.15, "band_gap_eV": 0.21, "density_g_per_cm3": 5.99, "volume_Å3_per_atom": 16.89, "magnetic_order": "antiferromagnetic", "kind_of_order_is_decided_in_this_method": true, "net_moment_μB_per_formula_unit": 0.0, "dimensions_of_bonding": 3, "is_polar": true, "nearest_neighbours_Å": {"Cu–O": 1.81, "Y–O": 2.06, "Ba–O": 2.57}, "neighbours": {"Ba1 and Ba2": "9 O at 2.68 to 3.00 Å", "Ba3 and Ba4": "7 O at 2.57 to 2.87 Å", "Ba5 and Ba6": "8 O at 2.70 to 3.16 Å", "Y": "6 O at 2.06 to 2.46 Å [YO₆ octahedron, uneven bonds, angles 78 to 102°]", "Cu1": "3 O (2 at 1.81 and 1 at 1.97 Å) [CuO₃, flat, with angles of 96 and 168°]", "Cu2 and Cu3": "4 O at 1.81 to 2.03 Å [CuO₄ square, uneven bonds]", "O1, O9 and O10": "1 Cu at 1.88 to 1.97 Å and 5 Ba at 2.61 to 2.87 Å", "O2": "1 Y at 2.25 Å and 5 Ba (1 at 2.57 and 4 at 2.87 Å)", "O3, O4 and O6": "1 Cu at 1.81 Å, 1 Y at 2.24 to 2.46 Å and 4 Ba at 2.83 to 3.00 Å", "O5": "1 Cu at 1.83 Å and 4 Ba at 2.85 Å", "O7 and O8": "2 Cu at 2.01 to 2.03 Å (179° apart) and 4 Ba at 2.72 to 2.92 Å", "O11": "2 Y at 2.06 Å (157° apart) and 4 Ba (1 at 2.68, 1 at 2.69 and 2 at 3.16 Å)"}, "shortest_distances_of_other_pairs_Å": {"Ba–Cu": 3.37, "Ba–Y": 3.5, "Ba–Ba": 3.9}, "lowest_mixture_of_other_formulas": [{"formula": "Ba2CuO3", "space_group": "Immm", "share_of_atoms": 0.457, "formation_energy_eV_per_atom": -2.188, "structure_is_from": "the Materials Project"}, {"formula": "Ba4Cu2O7", "space_group": "P2_1/c", "share_of_atoms": 0.248, "formation_energy_eV_per_atom": -2.115, "structure_is_by_analogy": true}, {"formula": "Ba4YCu3O9", "space_group": "Pm-3n", "share_of_atoms": 0.162, "formation_energy_eV_per_atom": -2.271, "structure_is_from": "the Materials Project"}, {"formula": "BaY2O4", "space_group": "Pnma", "share_of_atoms": 0.133, "formation_energy_eV_per_atom": -3.585, "structure_is_from": "the Materials Project"}], "energy_above_that_mixture_meV_per_atom": 47}, "notes_on_the_results": {"notes": ["Through its 7 to 9 O, each Ba shares faces with 2 to 4 Ba and 0 to 2 Y, edges with 2 to 7 Ba and 2 to 4 Cu, and corners with 6 to 9 Ba, 0 to 1 Y and 0 to 2 Cu. Through its 6 O, Y shares faces with 8 Ba, and corners with 1 Ba, 2 Y (Y–O–Y 157°) and 3 Cu. Through its 3 O, Cu1 shares edges with 4 Ba, and corners with 5 Ba and 2 Y. Through its 4 O, Cu2 shares edges with 8 Ba, and corners with 1 Ba and 2 Cu (Cu–O–Cu 179°). Through its 4 O, Cu3 shares edges with 8 Ba, and corners with 1 Ba, 1 Y and 2 Cu (Cu–O–Cu 179°).", "Started from a learned potential's guess instead, DFT relaxes the crystal into another form, which isn't clearly lower.", "Whether the band gap is direct is left open, since the calculated cell, of 42 atoms, is nearly 4 copies of a smaller one, whose bands it folds together.", "Without a U, the gap in r²SCAN of a compound with moments on an open d shell can be several times too narrow."]}, "run_times": {"relaxation_and_ground_state": ["The learned potential PET-MAD, first guess at the structure, which DFT may not use (21 atoms): 14 s on 4 vCPUs (AMD EPYC).", "r²SCAN single point, 34 runs: from 14 s (21 atoms, 80 k-points, light settings) to 3.9 min (42 atoms, 144 k-points, spin-polarised) on 16 vCPUs (AMD EPYC), summing to 33 min.", "r²SCAN relaxation, 3 runs (21 atoms, spin-polarised): from 37 s (60 k-points, 5 steps) to 2.8 min (135 k-points, 6 steps) on 16 vCPUs, summing to 4.8 min.", "r²SCAN single point with band energies, 3 runs (42 atoms, 144 k-points, spin-polarised): from 8.5 min (bands at 86 k-points) to 13 min (bands at 75 k-points) on 16 vCPUs (AMD EPYC), summing to 32 min.", "Together these used 19 vCPU-hours."]}}